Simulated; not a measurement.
{"material": "amorphous SiO₂/largely crystalline HfO₂ with an oxide layer of 50% Po and 50% Ta", "family": "dipole layers between amorphous silica and largely crystalline hafnia", "design": {"dopant": "Po", "codopant": "Ta", "share": 50}, "added_cations_1e14_per_cm2": {"Po": 3.63, "Ta": 3.63}, "method": "Learned potentials made this structure. NEP89 quenched the two films, and PET-MAD relaxed them, and then, with every mass set to 25 u, melted the middle of the stack at 5000 K, held it at 3200 K for 4.5 ps, cooled it to 1400 K in 9 ps and then to 100 K, and relaxed it. r²SCAN at 500 eV (PAW, Γ point, dipole correction) then relaxed it for up to 12 steps, towards 0.12 eV/Å. Atoms tagged 0 stayed where the potentials put them, and those tagged 2 moved as one body. The undoped stacks' and crystalline oxides' values were calculated beforehand in the DFT code, with the same PAW files. A threshold shift is the vacuum step of a blank, which is the same stack with a layer of HfO₂, less this stack's.", "check_against_measurements": "This method missed its check: for six elements, differences between mean shifts were 0.32 V off, where 0.25 was allowed and predicting no change gives 0.44. That supports a large change's direction, and not its size. The other quantities are unchecked. No measured shift was compared for Po.", "limits": "There is no silicon channel, gate metal or fixed charge, and the layer was put at the interface by hand. The potentials have no explicit long-range electrostatics. PET-MAD's energies favour large dipoles more than r²SCAN's do, so it probably exaggerates differences between layers. The slab's free faces can set its gap. The melt's height is fixed by an assumed volume for each oxide, which the added thickness mostly repeats.", "note": "This is one small glass. Its step scatters from glass to glass by 0.6 to 1.2 V, depending on the layer, so only the mean of many is a prediction. A state's shares are as the DFT code divides it among the atoms, and another division would give other shares.", "zero_of_the_shifts": "The blank only adds HfO₂ to HfO₂, which should shift nothing, yet its vacuum step lies 0.26 ± 0.05 V from that of the stack with no layer, for an unknown cause. So the zero of these shifts is unsure by about that much, and those from the blank were mostly more negative than the measured ones.", "threshold_shift_of_all_cells_V": {"mean": -0.796, "standard_error": 0.076, "cells": 125, "mean_from_the_stack_with_no_layer": -0.512}, "r2SCAN": {"vacuum_step_hafnia_less_silica_eV": -0.118, "slab_gap_eV": 1.69, "highest_filled_state_shares": {"Si": 0.0, "O": 0.95, "Hf": 0.05, "Ta": 0.0, "Po": 0.0}, "lowest_empty_state_shares": {"Si": 0.03, "O": 0.47, "Hf": 0.0, "Ta": 0.0, "Po": 0.51}, "threshold_shift_V": -1.677, "largest_force_left_eV_per_angstrom": 0.729, "dopants": {"Po": {"effective_coordination_number": 3.57, "oxygen_bond_angstrom": 2.068, "share_of_its_oxygens_on_Si": 0.43, "share_of_its_oxygens_on_Hf": 0.14}, "Ta": {"effective_coordination_number": 5.02, "oxygen_bond_angstrom": 1.942, "share_of_its_oxygens_on_Si": 0.05, "share_of_its_oxygens_on_Hf": 0.57}}, "Si_O_Si_bridges": 44, "oxygens_on_one_Si": 8, "O_O_bonds": 0}, "structure_from_the_learned_potentials": {"cell_angstrom": [10.5, 10.5, 30.0], "elements": "Si O O Si O O Si O O O O O O O O O O O Si Si O Si O O O O Si Si O O Si O O Si Si O Si O Si Si O O O O Si Si O O O O O O O Si Si O O O Si Si Si O O Si O O O Si O O O Si O O O O Hf O O O O Hf O O O O Hf O O O O O O Hf O Hf O O Hf O O O O Hf Hf Hf Hf Hf O Hf Hf Hf Hf O Hf Hf Hf O Hf O O O O Hf O Hf O O O O O O O O O O Hf O O Hf O Hf O O O O O Ta O O Po O Po Po O O O O Ta O O O O Po O O O Ta O Ta", "tags": "00100110100011011001000010011011101100100111100001101101110010010111010111121121111211222212122221221222112121112122112211122111221212221122211211111111111111111111111111", "positions_angstrom": [[9.808, 4.388, 6.249], [6.827, 3.411, 8.043], [9.748, 6.496, 12.378], [0.954, 9.727, 6.696], [6.502, 7.398, 5.7], [4.902, 6.854, 10.148], [3.027, 4.529, 9.487], [2.878, 5.903, 8.605], [8.52, 7.539, 10.065], [0.759, 0.532, 5.71], [5.803, 4.938, 6.252], [9.678, 7.114, 7.704], [5.164, 6.521, 12.749], [4.363, 0.401, 11.732], [9.866, 4.404, 7.863], [2.952, 8.348, 9.356], [10.185, 1.322, 12.113], [4.779, 7.23, 7.537], [6.358, 0.833, 6.684], [9.223, 1.621, 10.892], [8.28, 4.0, 5.854], [10.03, 7.358, 6.141], [0.396, 3.266, 5.756], [7.738, 0.859, 7.583], [6.322, 3.998, 10.614], [0.888, 8.255, 6.015], [6.811, 3.658, 6.446], [9.592, 7.768, 11.32], [2.022, 9.928, 11.267], [4.859, 0.7, 7.4], [0.015, 4.036, 9.287], [9.57, 8.988, 16.835], [6.084, 3.235, 13.163], [3.263, 0.778, 7.835], [5.793, 3.216, 9.286], [3.412, 4.962, 11.037], [3.914, 7.117, 8.88], [10.159, 9.804, 7.718], [5.922, 3.305, 14.831], [6.037, 6.415, 6.895], [4.265, 3.652, 8.861], [0.361, 3.807, 12.621], [5.801, 1.648, 9.692], [1.617, 3.745, 9.306], [4.119, 6.374, 11.524], [0.844, 1.93, 6.561], [7.196, 6.24, 8.054], [6.655, 10.052, 5.703], [10.175, 5.834, 5.574], [2.19, 1.965, 11.873], [10.245, 5.195, 10.372], [2.39, 1.992, 7.124], [0.546, 7.953, 10.598], [2.898, 0.766, 11.048], [7.415, 8.677, 6.097], [9.081, 9.082, 12.087], [9.665, 2.852, 10.002], [3.107, 0.982, 9.448], [9.21, 0.554, 8.23], [8.287, 7.394, 8.472], [0.876, 2.23, 12.868], [6.299, 2.237, 5.839], [8.869, 8.301, 5.453], [2.075, 8.404, 10.744], [10.222, 1.77, 7.761], [8.376, 4.335, 12.237], [7.712, 1.907, 11.55], [7.073, 3.459, 11.946], [7.6, 8.695, 7.74], [8.982, 0.404, 9.838], [2.43, 9.941, 7.364], [9.874, 4.926, 11.939], [0.695, 8.147, 18.615], [6.027, 3.063, 17.59], [6.21, 5.443, 20.962], [6.202, 9.006, 24.536], [6.295, 4.227, 19.19], [7.792, 8.2, 18.484], [2.704, 9.008, 24.538], [9.665, 2.696, 20.681], [9.681, 0.133, 20.803], [7.72, 1.711, 17.034], [4.592, 5.498, 18.947], [4.449, 6.603, 22.533], [0.827, 5.541, 18.974], [6.027, 7.946, 20.41], [4.447, 2.605, 24.11], [9.701, 6.567, 24.494], [0.951, 9.327, 22.724], [2.701, 3.754, 24.547], [5.845, 7.999, 15.867], [6.198, 1.312, 24.48], [1.07, 3.126, 19.26], [2.701, 10.442, 23.004], [0.943, 1.357, 22.525], [6.203, 10.443, 23.007], [4.447, 1.352, 22.524], [2.686, 5.343, 20.879], [9.702, 10.447, 23.01], [9.702, 9.01, 24.542], [9.784, 5.359, 20.906], [4.452, 9.325, 22.718], [7.951, 1.356, 22.528], [4.453, 7.859, 24.114], [0.854, 1.348, 20.255], [7.908, 1.513, 20.389], [0.948, 2.605, 24.114], [2.671, 4.489, 18.974], [6.196, 3.754, 24.537], [9.515, 9.434, 18.979], [7.729, 6.966, 20.392], [0.805, 0.732, 16.277], [7.954, 7.859, 24.115], [2.715, 7.863, 20.375], [6.199, 5.194, 23.013], [2.7, 5.194, 23.02], [4.412, 6.844, 20.48], [8.21, 2.952, 18.775], [0.952, 7.861, 24.119], [9.699, 1.314, 24.485], [1.564, 9.336, 15.954], [3.791, 2.852, 19.349], [2.484, 6.564, 17.043], [9.701, 5.197, 23.021], [7.954, 6.605, 22.532], [4.209, 2.097, 17.246], [3.267, 4.034, 17.076], [7.991, 5.401, 19.107], [7.952, 4.079, 22.727], [7.955, 9.328, 22.722], [2.372, 1.537, 16.88], [2.701, 6.566, 24.491], [6.293, 0.219, 20.937], [2.697, 1.312, 24.475], [0.95, 4.08, 22.732], [6.204, 6.563, 24.485], [0.939, 6.951, 20.409], [4.826, 0.625, 18.418], [4.446, 4.076, 22.722], [7.949, 2.608, 24.114], [9.698, 3.756, 24.547], [4.602, 1.2, 20.293], [2.67, 0.549, 20.796], [0.947, 6.608, 22.537], [0.454, 0.379, 18.518], [9.555, 7.97, 20.483], [2.906, 7.46, 11.79], [7.716, 8.337, 16.575], [8.053, 0.418, 18.66], [9.844, 4.323, 17.316], [9.208, 5.078, 15.635], [0.067, 6.654, 15.672], [8.504, 10.057, 13.943], [4.891, 8.188, 14.12], [0.961, 1.606, 14.327], [6.648, 10.242, 13.008], [7.458, 3.195, 15.405], [8.223, 8.218, 14.572], [1.054, 7.768, 16.8], [7.948, 6.416, 16.446], [3.375, 7.162, 14.761], [9.531, 1.64, 16.405], [5.136, 4.708, 15.132], [6.217, 0.115, 11.0], [7.405, 10.322, 15.975], [6.205, 2.686, 20.457], [2.218, 4.616, 14.557], [3.363, 5.335, 15.641], [5.056, 2.053, 15.37], [9.784, 4.175, 19.357]]}, "structure_after_r2SCAN": {"cell_angstrom": [10.5, 10.5, 30.0], "elements": "Si O O Si O O Si O O O O O O O O O O O Si Si O Si O O O O Si Si O O Si O O Si Si O Si O Si Si O O O O Si Si O O O O O O O Si Si O O O Si Si Si O O Si O O O Si O O O Si O O O O Hf O O O O Hf O O O O Hf O O O O O O Hf O Hf O O Hf O O O O Hf Hf Hf Hf Hf O Hf Hf Hf Hf O Hf Hf Hf O Hf O O O O Hf O Hf O O O O O O O O O O Hf O O Hf O Hf O O O O O Ta O O Po O Po Po O O O O Ta O O O O Po O O O Ta O Ta", "tags": "00100110100011011001000010011011101100100111100001101101110010010111010111121121111211222212122221221222112121112122112211122111221212221122211211111111111111111111111111", "positions_angstrom": [[9.808, 4.388, 6.249], [6.827, 3.411, 8.043], [9.771, 6.547, 12.347], [0.954, 9.727, 6.696], [6.502, 7.398, 5.7], [4.908, 6.845, 10.123], [3.035, 4.533, 9.487], [2.878, 5.903, 8.605], [8.51, 7.55, 10.051], [0.759, 0.532, 5.71], [5.803, 4.938, 6.252], [9.678, 7.114, 7.704], [5.252, 6.528, 12.658], [4.394, 0.354, 11.7], [9.866, 4.404, 7.863], [2.954, 8.356, 9.337], [10.254, 1.336, 12.06], [4.779, 7.23, 7.537], [6.358, 0.833, 6.684], [9.265, 1.643, 10.875], [8.28, 4.0, 5.854], [10.03, 7.358, 6.141], [0.396, 3.266, 5.756], [7.738, 0.859, 7.583], [6.386, 4.091, 10.525], [0.888, 8.255, 6.015], [6.811, 3.658, 6.446], [9.57, 7.828, 11.309], [2.044, 9.936, 11.265], [4.859, 0.7, 7.4], [0.029, 4.061, 9.28], [9.19, 8.638, 16.286], [6.023, 3.246, 12.982], [3.263, 0.778, 7.835], [5.795, 3.228, 9.284], [3.431, 4.953, 11.029], [3.914, 7.117, 8.88], [10.159, 9.804, 7.718], [5.818, 3.217, 14.636], [6.037, 6.415, 6.895], [4.265, 3.652, 8.861], [0.329, 3.838, 12.513], [5.798, 1.684, 9.763], [1.623, 3.756, 9.299], [4.134, 6.371, 11.507], [0.844, 1.93, 6.561], [7.196, 6.24, 8.054], [6.655, 10.052, 5.703], [10.175, 5.834, 5.574], [2.242, 1.988, 11.853], [10.229, 5.248, 10.32], [2.39, 1.992, 7.124], [0.528, 8.017, 10.586], [2.933, 0.76, 11.048], [7.415, 8.677, 6.097], [8.98, 9.078, 12.101], [9.693, 2.873, 9.98], [3.113, 0.983, 9.441], [9.21, 0.554, 8.23], [8.287, 7.394, 8.472], [0.908, 2.294, 12.806], [6.299, 2.237, 5.839], [8.869, 8.301, 5.453], [2.075, 8.416, 10.729], [10.222, 1.77, 7.761], [8.362, 4.43, 12.224], [7.767, 1.996, 11.487], [7.096, 3.521, 11.858], [7.6, 8.695, 7.74], [8.992, 0.42, 9.832], [2.43, 9.941, 7.364], [9.869, 4.995, 11.887], [0.388, 7.89, 18.175], [5.853, 2.907, 17.24], [6.038, 5.194, 20.618], [6.022, 8.759, 24.198], [6.087, 4.0, 18.886], [7.657, 7.864, 18.256], [2.523, 8.762, 24.2], [9.484, 2.451, 20.369], [9.506, -0.128, 20.45], [7.391, 1.399, 16.812], [4.404, 5.28, 18.617], [4.268, 6.356, 22.196], [0.628, 5.284, 18.629], [5.881, 7.673, 20.09], [4.266, 2.359, 23.772], [9.52, 6.32, 24.157], [0.77, 9.081, 22.387], [2.52, 3.507, 24.21], [5.499, 7.621, 15.999], [6.017, 1.066, 24.143], [0.921, 2.863, 18.984], [2.52, 10.196, 22.667], [0.762, 1.111, 22.187], [6.022, 10.197, 22.67], [4.266, 1.106, 22.187], [2.495, 5.13, 20.536], [9.521, 10.201, 22.673], [9.522, 8.764, 24.205], [9.588, 5.122, 20.565], [4.271, 9.079, 22.381], [7.77, 1.11, 22.191], [4.272, 7.613, 23.777], [0.68, 1.105, 19.95], [7.707, 1.252, 20.091], [0.767, 2.359, 23.777], [2.481, 4.248, 18.671], [6.015, 3.507, 24.2], [9.314, 9.197, 18.697], [7.576, 6.666, 20.119], [0.61, 0.602, 16.043], [7.773, 7.613, 23.778], [2.516, 7.631, 19.954], [6.018, 4.947, 22.676], [2.519, 4.948, 22.683], [4.232, 6.627, 20.149], [8.024, 2.633, 18.449], [0.771, 7.615, 23.782], [9.518, 1.068, 24.148], [1.184, 9.22, 15.544], [3.654, 2.643, 19.01], [2.266, 6.466, 16.659], [9.52, 4.95, 22.684], [7.773, 6.359, 22.195], [4.029, 1.943, 16.924], [3.035, 3.867, 16.747], [7.838, 5.103, 18.777], [7.771, 3.833, 22.39], [7.774, 9.082, 22.385], [2.231, 1.233, 16.747], [2.52, 6.32, 24.153], [6.109, -0.028, 20.587], [2.516, 1.065, 24.138], [0.769, 3.834, 22.395], [6.023, 6.317, 24.148], [0.765, 6.7, 20.068], [4.834, 0.508, 18.04], [4.265, 3.83, 22.385], [7.768, 2.361, 23.777], [9.517, 3.51, 24.209], [4.443, 0.967, 19.952], [2.497, 0.322, 20.41], [0.766, 6.362, 22.199], [0.189, 0.16, 18.158], [9.405, 7.732, 20.181], [2.913, 7.449, 11.738], [7.398, 7.824, 16.413], [7.843, 0.115, 18.366], [9.749, 3.877, 16.992], [9.085, 4.646, 15.346], [-0.156, 6.336, 15.35], [8.299, 9.782, 14.137], [4.997, 8.072, 14.117], [0.918, 1.738, 14.288], [6.667, 10.554, 13.063], [7.361, 3.069, 15.199], [7.364, 7.971, 14.198], [0.792, 7.57, 16.372], [7.727, 5.999, 16.117], [3.372, 7.033, 14.457], [9.134, 1.143, 15.928], [5.066, 4.624, 14.972], [6.275, 0.159, 11.074], [6.978, 9.977, 15.804], [6.026, 2.44, 20.129], [2.243, 4.485, 14.166], [3.257, 5.234, 15.357], [4.948, 1.922, 15.064], [9.597, 3.9, 19.05]]}, "run_times": ["melt and quench of 2 cells with the learned potential PET-MAD, 64 runs (170 atoms): 2,126 to 9,686 s each on 4 vCPUs (AMD EPYC, Intel Xeon).", "r²SCAN relaxation, 126 runs (170 atoms): 477 to 2,727 s each on 16 vCPUs (AMD EPYC, Intel Xeon).", "HSE06 single point, 4 runs (170 atoms): 732 to 1,342 s each on 16 vCPUs (AMD EPYC, Intel Xeon)."]}